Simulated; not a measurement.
{"formula": "CaBiO2Br", "space_group": "P2_1/m", "property": "effective masses", "method": {"name": "r²SCAN without spin–orbit coupling or phonons, as the bare bands' conductivity masses, averaged over each edge's carriers at 300 K", "program": "The DFT code and BoltzTraP2 26.3.1", "known_error": "Without spin–orbit coupling, masses in compounds of Tl, Pb, Bi, Po or At can be far off, and in our tests on two lead chalcogenides were about four times the measured ones or more."}, "notes": ["A carrier's mass is the harmonic mean over directions.", "The distance to the next band is the least at one k-point, among the states within 0.1 eV of the edge.", "Spin–orbit coupling on its heavy atoms can change the masses markedly.", "Coordinates of k are in the reciprocal axes of the conventional cell.", "The remaining notes are on the crystal's structure and ground state.", "With spin–orbit coupling a gap in r²SCAN is usually too narrow, so it needn't be nearer the real one than the gap without."], "structure": {"cell": {"a": 6.757, "b": 4.131, "c": 7.803, "beta": 104.6}, "sites": [["Ca", "2e", 0.1619, 0.25, 0.4187], ["Bi", "2e", 0.1665, 0.25, 0.9055], ["O", "2e", 0.9761, 0.25, 0.1004], ["O", "2e", 0.9899, 0.25, 0.6432], ["Br", "2e", 0.5558, 0.25, 0.3074]], "relaxed_in": "r²SCAN", "starting_structure": "a calculated one, made by putting other elements into a structure from the Materials Project or the Crystallography Open Database and relaxing it with the learned potential PET-OMat"}, "values": {"electron_mass_mₑ": 0.99, "electron_masses_by_direction_mₑ": {"along b": 0.57, "at 4° from [10−1]": 0.86, "at 5° from [101]": 8.1}, "electron_density_of_states_mass_mₑ": 2.4, "effective_density_of_conduction_states_at_300_K_per_cm3": 9.1e+19, "conduction_bottom_at": "near k = (0.5, 0.37, −0.5)", "distance_to_the_next_conduction_band_eV": 0.35, "hole_mass_mₑ": 1.6, "hole_masses_by_direction_mₑ": {"at 6° from c": 1.3, "along b": 1.8, "at 6° from the normal to the bc plane": 1.8}, "hole_density_of_states_mass_mₑ": 2.4, "effective_density_of_valence_states_at_300_K_per_cm3": 9.4e+19, "valence_top_at": "near k = (0.29, 0, 0.29)", "distance_to_the_next_valence_band_eV": 0.3}, "ground_state": {"method": "r²SCAN", "program": "dft", "energy_above_hull_meV_per_atom": 0, "magnetic_order": "none"}, "notes_on_the_results": {"notes": ["The remaining notes are on the crystal's structure and ground state.", "Without spin–orbit coupling, a wide gap in r²SCAN of an oxide of Bi is typically within about 10% of the measured edge of absorption."]}, "run_times": {"this_property": ["r²SCAN single point with band energies, 2 runs (10 atoms, 48 k-points): 9 s (bands at 1 k-point) and 23 s (bands at 75 k-points) on 4 vCPUs (Intel Xeon).", "r²SCAN single point with band energies, 4 runs (10 atoms, 48 k-points): from 5 s (bands at 279 k-points) to 12 s (bands at 320 k-points) on 16 vCPUs, summing to 33 s.", "BoltzTraP2, band interpolation and Boltzmann transport (10 atoms, 4 bands, 566 irreducible k-points): 8 s on 4 vCPUs (AMD EPYC).", "Together these used 11 vCPU-minutes."]}}